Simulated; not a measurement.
{"material": "amorphous Ga₅₂In₃₉Sn₉ oxide", "family": "amorphous oxide semiconductors", "design": {"base": "Ga", "second": "In", "second_percent": 39, "third": "Sn", "third_percent": 9, "fourth": null, "fourth_percent": 0}, "nominal_atomic_percent": {"Ga": 20.43, "In": 15.32, "O": 60.71, "Sn": 3.54}, "method": "One cell of this glass, which learned potentials quenched from the melt and DFT then relaxed. One cell's values scatter about the glass's. Springs kept the hot anions from pairing. So fast a quench leaves more disorder than a real glass has, and the composition may really crystallise or unmix. VASP then calculated the cells in r²SCAN+rVV10 at one k-point, without spin. A cell counts as relaxed if no force is over 0.15 eV/Å. A learned potential proposes how the ions follow a strain or a field, and directions in which it slides are pinned. That can leave one cell's modulus a fifth too high. The moduli are Voigt's averages, an upper bound. Neighbours are counted within 1.32 times the cation's usual distance to its three nearest anions, and their means are over the cations. The mean bond length averages each kind of bond's median. The formation energy is from the elements' crystals and molecules, whose runs had their own cutoff and k-meshes, with no correction. The electrons' responses are plain r²SCAN's. The spectrum is of independent electrons on a finer mesh, with the empty bands raised by HSE06's shift. Tauc's line is fitted where α is 30,000 to 200,000 per cm, and no gap is given where it ends well below the cells' lowest transitions. The index is at 633 nm, from ε∞ in a finite field, with that spectrum's dispersion.", "check_against_measurements": {"summary": "Against measurements on dense films and bulk glasses of oxides and oxynitrides, this method's mean error, and its root-mean-square error in a change, were: density 1% low and 5% (45 cases); Young's modulus 18% low and 21% (29 cases); index 1% high and 3% (34 cases); dielectric constant κ 3% low and 37% (76 cases); Tauc gap 13% low and 23% (31 cases, and 1 with no value). Over amorphous materials of all sorts, they were 1% high and 2% for 50 bond lengths, and 1% high and 13% for 53 coordination numbers. No formation energy or thermal conductivity was compared.", "properties": {"density": {"bar": "met", "least_change_taken_as_resolved": "12%"}, "Young's modulus": {"bar": "missed, with an error in a change of 21% (23% among films), against a bar of 11% and 64% for predicting no change", "least_change_taken_as_resolved": "26%"}, "refractive index": {"bar": "missed, with an error in a change of 4.1% among films, against a bar of 3.5% and 19% for predicting no change", "least_change_taken_as_resolved": "7%"}, "dielectric constant κ": {"bar": "missed, with an error in a change of 37% (45% among films), against a bar of 15% and 90% for predicting no change", "least_change_taken_as_resolved": "57%"}, "mean bond length": {"bar": "missed, with an error in a change of 2.7% among films, against a bar of 2% and 22% for predicting no change", "least_change_taken_as_resolved": "4%"}, "mean coordination number": {"bar": "missed, with an error in a change of 13% (15% among films), against a bar of 10% and 69% for predicting no change", "least_change_taken_as_resolved": "17%"}}}, "atoms_in_the_cell": {"Ga": 20, "In": 16, "O": 60, "Sn": 3}, "density_g_per_cm3": 5.983, "youngs_modulus_gpa": 115.245, "mean_coordination": 5.077, "mean_bond_length_angstrom": 2.018, "formation_energy_ev_per_atom": -1.894, "bulk_modulus_gpa": 110.284, "shear_modulus_gpa": 43.461, "failures": [], "structure_from_the_learned_potential": {"cubic_cell_side_angstrom": 10.826, "positions_angstrom": {"Ga": [[1.836, 0.18, 10.115], [9.061, 8.822, 10.25], [3.697, 9.971, 7.708], [7.89, 1.748, 6.503], [3.625, 10.426, 2.288], [7.041, 7.554, 5.192], [5.614, 1.487, 8.088], [8.802, 9.185, 2.726], [9.294, 5.91, 7.287], [9.049, 4.503, 9.668], [2.867, 5.455, 1.484], [4.672, 0.905, 4.915], [4.926, 2.734, 2.164], [0.788, 10.078, 4.116], [6.358, 7.988, 8.363], [2.098, 1.502, 5.784], [7.557, 1.235, 3.708], [5.475, 6.066, 2.699], [0.349, 2.558, 10.671], [0.01, 3.281, 7.429]], "In": [[3.504, 6.435, 7.322], [7.624, 6.517, 0.634], [3.121, 2.87, 8.755], [1.793, 2.302, 2.836], [1.107, 5.874, 9.582], [0.34, 6.343, 4.99], [6.613, 0.074, 0.842], [7.886, 3.261, 1.091], [8.987, 9.491, 6.147], [0.562, 8.763, 7.795], [5.104, 4.936, 10.057], [4.203, 8.289, 10.816], [7.972, 4.532, 4.185], [6.353, 4.61, 7.058], [3.489, 4.667, 4.486], [3.675, 8.19, 4.528]], "O": [[9.553, 9.773, 8.25], [5.572, 7.282, 4.206], [3.484, 1.453, 2.052], [4.999, 9.745, 1.203], [0.295, 9.668, 5.803], [3.267, 0.18, 6.148], [5.765, 1.566, 3.524], [7.153, 4.677, 10.488], [2.38, 6.47, 5.295], [10.045, 7.443, 6.504], [0.039, 0.727, 10.187], [1.767, 7.176, 8.18], [7.667, 7.747, 9.631], [7.836, 10.722, 2.49], [0.47, 6.879, 2.64], [8.394, 0.529, 5.217], [9.699, 1.84, 7.361], [2.511, 7.206, 0.482], [1.922, 4.381, 3.044], [4.095, 4.135, 0.905], [8.299, 2.791, 3.027], [6.149, 2.097, 0.84], [1.706, 2.562, 7.196], [2.167, 2.009, 10.367], [9.869, 6.16, 9.124], [8.558, 8.242, 1.211], [4.454, 10.121, 3.932], [7.34, 3.279, 5.708], [10.59, 9.68, 2.618], [7.714, 5.95, 5.834], [2.354, 9.966, 0.756], [0.195, 3.791, 9.23], [3.918, 8.419, 6.621], [7.406, 1.216, 8.257], [0.993, 1.077, 4.329], [4.471, 4.945, 6.24], [4.091, 0.798, 8.731], [9.061, 2.604, 10.295], [3.644, 6.412, 2.874], [4.935, 9.02, 9.019], [7.303, 5.751, 2.599], [3.103, 4.974, 9.036], [5.859, 1.138, 6.308], [10.688, 4.848, 6.547], [1.306, 4.959, 0.579], [8.264, 4.492, 7.985], [10.012, 4.951, 3.923], [9.311, 4.978, 0.806], [5.257, 3.287, 8.51], [5.227, 4.235, 3.31], [3.286, 2.448, 4.678], [5.435, 6.673, 0.7], [2.205, 9.171, 3.201], [7.084, 8.577, 6.759], [0.133, 2.81, 1.672], [8.187, 10.494, 10.427], [5.545, 6.288, 8.342], [0.051, 8.513, 10.498], [8.439, 8.457, 4.352], [2.036, 10.007, 8.595]], "Sn": [[0.012, 4.909, 2.119], [1.052, 8.436, 1.45], [9.175, 0.851, 9.121]]}}, "structure_relaxed_by_dft": {"cubic_cell_side_angstrom": 10.807, "positions_angstrom": {"Ga": [[1.88, 0.209, 10.092], [9.06, 8.787, 10.189], [3.692, 9.948, 7.69], [7.856, 1.731, 6.513], [3.631, 10.393, 2.292], [7.043, 7.552, 5.166], [5.594, 1.482, 8.118], [8.8, 9.168, 2.698], [9.26, 5.905, 7.256], [9.029, 4.494, 9.642], [2.857, 5.44, 1.477], [4.665, 0.898, 4.917], [4.918, 2.723, 2.159], [0.795, 10.06, 4.103], [6.337, 7.987, 8.322], [2.081, 1.497, 5.775], [7.552, 1.229, 3.707], [5.462, 6.059, 2.677], [0.339, 2.566, 10.666], [10.799, 3.283, 7.416]], "In": [[3.488, 6.415, 7.312], [7.617, 6.503, 0.619], [3.1, 2.896, 8.751], [1.788, 2.296, 2.819], [1.076, 5.913, 9.592], [0.337, 6.356, 4.972], [6.606, 0.07, 0.822], [7.871, 3.261, 1.094], [8.989, 9.475, 6.136], [0.564, 8.748, 7.794], [5.091, 4.934, 10.038], [4.196, 8.277, 10.784], [7.942, 4.523, 4.181], [6.335, 4.594, 7.049], [3.48, 4.66, 4.477], [3.675, 8.17, 4.525]], "O": [[9.533, 9.742, 8.257], [5.568, 7.267, 4.186], [3.475, 1.438, 2.044], [5.007, 9.708, 1.203], [0.316, 9.664, 5.805], [3.252, 0.166, 6.132], [5.756, 1.569, 3.526], [7.136, 4.665, 10.459], [2.374, 6.463, 5.294], [10.026, 7.447, 6.485], [0.064, 0.722, 10.166], [1.761, 7.162, 8.158], [7.631, 7.736, 9.606], [7.82, 10.698, 2.477], [0.472, 6.877, 2.63], [8.381, 0.515, 5.219], [9.675, 1.822, 7.36], [2.51, 7.186, 0.469], [1.905, 4.372, 3.049], [4.087, 4.116, 0.905], [8.29, 2.788, 3.025], [6.141, 2.092, 0.83], [1.697, 2.567, 7.19], [2.171, 2.043, 10.379], [9.821, 6.177, 9.094], [8.585, 8.204, 1.19], [4.475, 10.086, 3.934], [7.308, 3.26, 5.691], [10.587, 9.674, 2.589], [7.698, 5.943, 5.837], [2.367, 9.946, 0.751], [0.189, 3.807, 9.217], [3.942, 8.389, 6.614], [7.387, 1.203, 8.285], [0.976, 1.084, 4.313], [4.457, 4.922, 6.234], [4.044, 0.81, 8.742], [9.053, 2.592, 10.291], [3.623, 6.409, 2.873], [4.932, 9.035, 9.0], [7.299, 5.73, 2.579], [3.087, 4.988, 9.042], [5.838, 1.119, 6.332], [10.67, 4.851, 6.522], [1.288, 4.942, 0.577], [8.255, 4.445, 7.951], [9.973, 4.966, 3.919], [9.299, 4.98, 0.793], [5.245, 3.292, 8.509], [5.223, 4.231, 3.304], [3.282, 2.444, 4.672], [5.424, 6.661, 0.704], [2.211, 9.144, 3.196], [7.081, 8.585, 6.729], [0.111, 2.808, 1.688], [8.2, 10.466, 10.429], [5.53, 6.281, 8.324], [0.075, 8.445, 10.451], [8.457, 8.433, 4.332], [2.036, 9.982, 8.584]], "Sn": [[0.0, 4.906, 2.125], [1.057, 8.421, 1.431], [9.169, 0.844, 9.126]]}}, "run_times": ["melt and quench on the learned potential PET-MAD-S 1.6 (with VASP's single points, to correct its pressure), 6 runs (99 to 102 atoms): 3,186 to 4,707 s each on 16 vCPUs (AMD EPYC).", "r²SCAN+rVV10 relaxation in VASP, 6 runs (99 to 102 atoms): 1,361 to 5,536 s each on 16 vCPUs (AMD EPYC, Intel Xeon).", "r²SCAN response to a field in VASP, 4 runs (99 to 102 atoms): 1,435 to 6,657 s each on 16 vCPUs (AMD EPYC, Intel Xeon).", "r²SCAN+rVV10 force constants in VASP, 4 runs (99 to 102 atoms): 1,730 to 2,143 s each on 16 vCPUs (AMD EPYC).", "r²SCAN+rVV10 elastic constants in VASP, 6 runs (99 to 102 atoms): 2,506 to 4,346 s each on 16 vCPUs (AMD EPYC, Intel Xeon).", "HSE06 levels in VASP, 4 runs (99 to 102 atoms): 269 to 818 s each on 16 vCPUs (AMD EPYC, Intel Xeon).", "r²SCAN optical spectrum in VASP, 4 runs (99 to 102 atoms): 1,350 to 2,225 s each on 16 vCPUs (AMD EPYC, Intel Xeon)."]}